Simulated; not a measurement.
{"formula": "Fe2RhI8", "space_group": "Cm", "property": "magnetic ground state among collinear orders", "method": {"name": "r²SCAN+U+rVV10 (U = 2.5 eV on Fe)", "program": "dft", "known_error": "On oxides and halides with a U in our tests, it told rightly whether a magnet has a net moment or is an antiferromagnet in 158 of 184, missed measured ordered moments by 0.3 μB on average, and gave an order to 10 of 11 that really have none. Its competing phases and elements may have used any of our builds. Put on one zero, their energies agreed within 0.13 meV per atom in nine of ten, but about one magnetic run in fifty ended in another state."}, "notes": ["The moments are spins alone, and a site's is that within a sphere whose radius is about 0.4 of its atom's shortest bond.", "A label such as Fe2 counts that element's sites, in the structure's order.", "The values with spin–orbit coupling rest on a further run, with no atom moved and the spins started along c. All the others leave it out.", "In our tests on five chlorides and bromides, the gap in r²SCAN with a U was up to 1.5 eV too narrow.", "With spin–orbit coupling a gap in r²SCAN+U+rVV10 is usually too narrow, so it needn't be nearer the real one than the gap without.", "With a U, an order of the d orbitals can distort a crystal far more than it really does."], "caution": "Some of these results are doubtful; see the notes after them.", "structure": {"cell": {"a": 14.37, "b": 8.217, "c": 6.769, "beta": 90.16}, "sites": [["Fe", "2a", 0, 0, 0], ["Fe", "2a", 0.327, 0, 0.8354], ["Rh", "2a", 0.1576, 0, 0.415], ["I", "2a", 0.3214, 0, 0.2244], ["I", "2a", 0.4995, 0, 0.7421], ["I", "2a", 0.8302, 0, 0.0853], ["I", "2a", 0.9947, 0, 0.6161], ["I", "4b", 0.0874, 0.2353, 0.1767], ["I", "4b", 0.2297, 0.2314, 0.6487]], "relaxed_in": "r²SCAN+U+rVV10 (U = 2.5 eV on Fe)", "starting_structure": "a calculated one from the Alexandria database"}, "values": {"magnetic_order": "antiferromagnetic", "kind_of_order_is_decided_in_this_method": true, "net_moment_μB_per_formula_unit": 0.0, "site_moments_μB": {"Fe2": [3.54, -3.54], "Fe1": [3.78, -3.78], "I4": [0.1, -0.1], "I2": [0.04, -0.04], "I3": [0.15, -0.15], "I6": [0.04, -0.04], "I5": [0.11, -0.11]}, "with_spin_orbit": {"sizes_of_spin_moments_μB": {"Fe": {"from": 3.53, "to": 3.75}}}, "without_it_on_the_same_k_points": {"sizes_of_spin_moments_μB": {"Fe": {"from": 3.54, "to": 3.78}}}, "list_of_orders": [{"order": "the ground state's order (spins opposed in none of the Fe1–Fe2 pairs at 4.83 Å, all at 4.94 Å and none of the Fe2–Fe2 pairs at 6.78 Å)", "energy_meV_per_magnetic_atom": -9.9}, {"order": "spins opposed in all of the Fe1–Fe2 pairs at 4.83 Å, none at 4.94 Å and all of the Fe2–Fe2 pairs at 6.78 Å", "energy_meV_per_magnetic_atom": -7.2}, {"order": "spins opposed in none of the Fe1–Fe2 pairs at 4.83 Å, all at 4.94 Å and all of the Fe2–Fe2 pairs at 6.78 Å", "energy_meV_per_magnetic_atom": -7.0}, {"order": "parallel spins", "energy_meV_per_magnetic_atom": 0}]}, "ground_state": {"method": "r²SCAN+U+rVV10", "program": "dft", "energy_above_hull_meV_per_atom": 102}, "notes_on_the_results": {"notes": ["By their coarse meshes of k-points, the list's energies can be several meV off.", "The crystal's relaxation began in space group C2/m with 11 atoms in the primitive cell, and didn't keep that symmetry.", "Spins are parallel out to 4.83 Å, and opposed in all of the Fe1–Fe2 pairs at 4.93 Å and in none of the Fe1–Fe1 pairs at 6.77 Å. The spins form alternating (010) layers, 4.1 Å apart.", "This is the lowest state found from 18 collinear starts. The list's distances and energies, per Fe, are from rougher runs with fewer k-points, on the structure relaxed from parallel spins. With the two compared states relaxed and with the full k-points, this state lies 10.1 meV per Fe below parallel spins. The list leaves out further states, from −6.8 up.", "The electrons with a U may settle in several states, and this is the lowest that a search found in this cell. The orbitals with a U have less symmetry than the starting structure, and the atoms were free to follow. A run that starts from free atoms' orbitals, with high parallel spins, ends instead in a metal. That lies 12 meV per atom above the lowest state that a search of the orbitals finds, with both on a starting guess that a learned potential had relaxed and DFT hadn't.", "The ground state's band edges weren't searched for again with spin–orbit coupling, so its gap with that may be too wide."]}}